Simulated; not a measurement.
{"formula": "C16H22N8O", "space_group": "C2", "property": "refractive index and optical absorption", "method": {"name": "r²SCAN+rVV10 by independent particles, moved to HSE06's gap, without excitons, local fields, phonons or spin–orbit coupling", "program": "dft", "known_error": "In our tests on three crystals of molecules or rare-gas atoms the refractive index was 6 to 9% too high, partly because their relaxed cells are denser than the measured ones."}, "notes": ["Local fields, which are strong in a molecule or a molecular ion, would lower the index most along its bonds, and can halve the birefringence, though they hardly changed a carbonate's.", "The onsets rest on HSE06's gap, which is too narrow in such crystals, and leave out excitons, which lower a real edge and so take back much of that error, or reverse it. In our two tests, that gap lay 0.3 and 0.4 eV above the measured edge of absorption.", "Coordinates of k are in the reciprocal axes of the conventional cell.", "The remaining notes are on the crystal's structure and ground state.", "In a crystal of molecules, the gap in r²SCAN+rVV10 was typically 35 to 45% narrower than by G₀W₀ in our tests."], "structure": {"cell": {"a": 16.031, "b": 7.576, "c": 7.992, "beta": 118.37}, "sites": [["C", "4c", 0.0947, 0, 0.7516], ["C", "4c", 0.1253, 0.7228, 0.2393], ["C", "4c", 0.1561, 0.5115, 0.8335], ["C", "4c", 0.1705, 0.6738, 0.4439], ["C", "4c", 0.176, 0.0305, 0.946], ["C", "4c", 0.2322, 0.4858, 0.0151], ["C", "4c", 0.2279, 0.1211, 0.2525], ["C", "4c", 0.2336, 0.1858, 0.4208], ["H", "4c", 0.0131, 0.5235, 0.65], ["H", "4c", 0.0441, 0.4212, 0.8664], ["H", "4c", 0.0551, 0.2114, 0.0348], ["H", "4c", 0.0426, 0.1059, 0.7131], ["H", "4c", 0.0589, 0.8759, 0.7483], ["H", "4c", 0.0795, 0.6167, 0.1509], ["H", "4c", 0.082, 0.8416, 0.2107], ["H", "4c", 0.1186, 0.99, 0.6449], ["H", "4c", 0.1789, 0.7489, 0.1955], ["H", "4c", 0.1757, 0.2346, 0.4407], ["H", "4c", 0.2184, 0.4355, 0.1261], ["O", "2a", 0, 0.292, 0], ["N", "4c", 0.0653, 0.4793, 0.7775], ["N", "4c", 0.1171, 0.6082, 0.5176], ["N", "4c", 0.1556, 0.0989, 0.0766], ["N", "4c", 0.1798, 0.5771, 0.7025]], "relaxed_in": "r²SCAN+rVV10", "starting_structure": "a measured one from the Crystallography Open Database"}, "values": {"refractive_index_at_long_wavelengths": 1.76, "electronic_permittivity": 3.08, "refractive_index_at_589_nm": 1.81, "refractive_index_at_589_nm_by_polarisation": {"along b": 1.57, "at 31° from c": 1.86, "at 59° from a": 1.97}, "birefringence_at_long_wavelengths": 0.347, "birefringence_at_589_nm": 0.399, "abbe_number": 19, "onset_of_direct_absorption_at_1_per_μm_eV": 4.16, "onset_above_band_gap_eV": 0.08, "onset_of_direct_absorption_at_10_per_μm_eV": 4.24, "direct_absorption_at_589_nm_per_μm": 0, "efficiency_of_an_ideal_solar_cell_0.5_μm_thick_by_direct_absorption_percent": 0.0}, "ground_state": {"method": "r²SCAN+rVV10", "program": "dft", "energy_above_hull_meV_per_atom": 156, "magnetic_order": "none"}, "notes_on_the_results": {"notes": ["Every transition is moved up by 0.71 eV, which makes the least direct gap 4.16 eV, as in HSE06. The band gap in HSE06 is 4.08 eV, and without phonons nothing is absorbed between the two.", "The transition across r²SCAN+rVV10's least direct gap, at a point near k = (0.19, 0, −0.06), is weak: its Kane energy 2|p|²/m is 0.18 eV, as a mean over polarisations. The first transition at that point whose mean Kane energy is 1 eV or more lies 0.80 eV higher. But absorption is strong just above that gap, so the transition across the least direct gap doesn't describe the edge.", "Some polarisation reaches 1 per μm at 4.16 eV, and at 4.25 eV all of them do, a spread of 0.09 eV. The first polarisation lies along a and the last nearly perpendicular to the ab plane, 88° apart.", "Up to 11 eV, the mean ε₂, smoothed by 0.1 eV, has peaks of 4.7 at 5.0 eV, 3.6 at 5.6 eV, 4.0 at 6.0 eV and 1.4 at 8.0 eV.", "The remaining notes are on the crystal's structure and ground state.", "Its volume ends 6% smaller than in the measured structure from which it began. The calculation leaves out thermal and zero-point expansion."]}, "run_times": {"this_property": ["HSE06 single point with band energies (47 atoms, 16 k-points, bands at 4 k-points): 30 s on 16 vCPUs (AMD EPYC).", "r²SCAN+rVV10 single point with independent-particle optics (47 atoms, 48 k-points, 174 bands, k·p interpolation between the k-points): 40 s on 16 vCPUs (AMD EPYC).", "r²SCAN+rVV10 single point with independent-particle optics (47 atoms, 48 k-points, 1 k-point for the optics, 65 empty bands): 33 s on 16 vCPUs (AMD EPYC).", "Together these used 27 vCPU-minutes."]}}